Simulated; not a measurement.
{"material": "amorphous ZnSnO₃", "defect": "H in place of O", "method": "These results are calculated by density functional theory, in the hybrid HSE06 unless a key names another functional. The film is modelled by 6 periodic cells, with no surface, which were chosen from 8 for a low energy and a wide gap. First the learned potential PET-MAD-S 1.6 quenched them from the melt at about 60 K/ps, with springs to keep hot anions from pairing. r²SCAN then aged each by keeping whichever of over 100 local disturbances lowered it, and r²SCAN+rVV10 relaxed it to zero stress. Plain r²SCAN then relaxed its atoms once more. Each site is a random O atom of a cell. The film only relaxes about the defect, and isn't melted or annealed with it, so an impurity that was there during growth may be bonded otherwise. Our plane-wave PAW DFT code relaxed each charge at fixed volume and spin, first in r²SCAN (500 eV) from distorted starts and from the neighbouring charges' structures, and then in HSE06 (450 eV) from the best of those, at the k-point (¼, ¼, ¼), with Γ too for the band edges. Spin–orbit coupling and zero-point motion are left out. Charged cells have Kumagai and Oba's correction, and vertical levels that of Gake et al., both in our own code, with the film's dielectric constants from perturbation theory in r²SCAN, at Γ in one to three of its cells.", "known_error": "In our tests, mostly on vacancies, H and main-group guests in oxides and nitrides, a site's thermodynamic level in HSE06 moved by 0.05 eV in VASP at the same structures (root mean square), by 0.2 in a cell four times as large, and by 0.2 with 60% more starts, which moved a mean of six sites by 0.1. Most hardly moved, and a few by 1 eV or more. Those starts moved HSE06's vertical levels by 0.4 eV, and formation energies in both HSE06 and r²SCAN by 0.2, apart from two sites in Si₃N₄. Where we compared them, HSE06's gaps of such cells lay from about 1.5 eV under measured ones (SiO₂ and AlN) to about 1 over (Nb₂O₅), so whether a level near an edge is in a real film's gap isn't settled.", "check_against_measurements": "In HSE06, eleven vertical levels in amorphous oxides were 0.9 eV from measured absorption, photoemission and detrapping energies (root mean square), which misses our bar of 0.6, though an absorption also has the attraction that these leave out. The error in a change was 1.2 eV, against 2.1 for predicting none. HSE06's thermodynamic levels in two silicate glasses failed against redox potentials in melts: under 80% of pairs were in order, and changes were worse than predicting none. A melt compensates each charge and these cells don't, and the errors follow the defect's charge, by about 1 eV for each unit.", "definitions": "A level is the Fermi level at which two relaxed charges are equal in energy, whatever barrier lies between them. A vertical level keeps the atoms of its first charge, and has no attraction between electron and hole. Each method's edges are its own highest filled and lowest empty levels of the same cell with nothing added. They can be tail states, and they and the film's own traps can lie on the miscoordinated atoms that a fast quench leaves. U is the level at which a charge gains an electron less that at which it loses one. It is given only at sites where every carrier is on or beside the defect, so its mean needn't be the difference of the mean levels. A carrier counts as spread if under about half of it lies in a sphere of 15 atoms' volume. So small a cell can't hold a shallow, hydrogen-like state. A state with no unpaired electron is spin-restricted. Each method has its own state of each charge, which is the lowest that it found, except that one with a spread carrier has to be 0.7 eV lower to count, and one with a carrier trapped elsewhere 0.5 eV. Charges that weren't tried can be lower, as the film itself can trap further carriers. A bond is any contact within 0.45 Å of the covalent radii's sum that no third atom bridges at over 80°. Formation energies have the Fermi level at the method's own valence edge, and exchange atoms with H₂ molecules and O₂ molecules. They leave out what the glass itself gained, where undoing the defect shows a gain. An atom's spin or share is that in its Voronoi cell.", "charges_tried": ["+1", "0", "−1"], "site": "1 of 6", "place_angstrom": [6.51, 0.92, 1.59], "bonds_of_the_O_that_was_there_in_r2scan": "Sn at 2.04, Sn at 2.07, Sn at 2.17 Å", "the_host_cells_atoms_by_number_of_bonds_in_r2scan": {"O": {"2": 1, "3": 37, "4": 25}, "Sn": {"4": 1, "5": 3, "6": 17}, "Zn": {"4": 13, "5": 8}}, "structure_before_relaxing_made_from_the_r2scan_host": {"lattice_angstrom": [[10.799, 0.252, 0.291], [0.252, 10.941, -0.074], [0.291, -0.074, 10.643]], "positions_angstrom": {"O1": [8.51, 8.46, 8.79], "O2": [3.35, 7.03, 10.05], "O3": [1.83, 7.25, 5.17], "O4": [8.7, 5.5, 8.69], "O5": [9.95, 6.02, 1.6], "O6": [6.91, 10.3, 9.82], "O7": [4.83, 1.74, 10.33], "O8": [7.88, 2.51, 9.58], "O9": [3.38, 1.54, 7.78], "O10": [5.25, 3.6, 7.55], "O11": [9.6, 1.03, 5.96], "O12": [0.93, 9.76, 4.57], "O13": [3.6, 4.59, 0.73], "O14": [1.62, 7.01, 1.68], "O15": [9.94, 3.93, 10.55], "O16": [7.92, 3.6, 6.75], "O17": [5.85, 6.64, 6.92], "O18": [7.98, 9.49, 5.99], "O19": [0.37, 5.46, 3.86], "O20": [3.72, 10.07, 10.21], "O21": [7.04, 3.66, 1.33], "O22": [10.04, 3.41, 4.67], "O23": [1.67, 1.72, 10.28], "O24": [6.2, 4.75, 9.78], "O25": [8.6, 6.66, 6.14], "O26": [9.25, 11.02, 8.39], "O27": [8.6, 8.75, 1.28], "O28": [1.96, 3.29, 6.01], "O29": [10.8, 5.48, 7.01], "O30": [9.49, 2.58, 2.19], "O31": [4.8, 1.53, 5.27], "O32": [3.15, 5.47, 6.84], "O33": [3.21, 10.28, 5.42], "O34": [1.3, 3.38, 1.96], "O35": [5.71, 9.14, 1.21], "O36": [1.4, 10.39, 7.95], "O37": [10.59, 8.8, 6.87], "O38": [5.91, 4.59, 4.98], "O39": [3.18, 5.03, 4.1], "O40": [9.2, 10.91, 3.46], "O41": [5.79, 10.15, 3.89], "O42": [6.98, 7.64, 3.64], "O43": [5.98, 7.48, 9.57], "O44": [0.38, 8.91, 0.02], "O45": [1.98, 4.32, 9.0], "O46": [11.11, 6.68, 9.24], "O47": [5.64, 9.64, 7.41], "O48": [2.97, 8.11, 7.64], "O49": [1.06, 10.74, 1.96], "O50": [4.67, 7.82, 4.86], "O51": [1.94, 1.51, 4.16], "O52": [9.42, 0.45, 0.53], "O53": [4.78, 3.0, 2.86], "O54": [8.41, 5.19, 3.49], "O55": [4.76, 6.61, 2.02], "O56": [3.22, 8.94, 2.57], "O57": [7.09, 2.25, 4.18], "O58": [9.94, 8.42, 3.5], "O59": [6.85, 1.24, 7.35], "O60": [3.83, 0.55, 2.27], "O61": [10.58, 2.77, 7.88], "O62": [7.37, 6.58, 0.84], "Sn63": [2.48, 10.59, 3.38], "Sn64": [10.82, 4.52, 8.84], "Sn65": [9.68, 7.17, 7.73], "Sn66": [8.8, 1.93, 7.72], "Sn67": [8.12, 4.8, 10.51], "Sn68": [9.74, 9.96, 5.19], "Sn69": [7.51, 10.16, 7.87], "Sn70": [2.51, 0.41, 9.1], "Sn71": [6.2, 2.79, 5.97], "Sn72": [8.1, 1.92, 0.8], "Sn73": [10.1, 9.98, 1.9], "Sn74": [10.3, 4.42, 2.87], "Sn75": [1.59, 5.22, 5.44], "Sn76": [5.09, 10.94, 0.46], "Sn77": [5.5, 1.13, 3.38], "Sn78": [1.82, 8.97, 6.3], "Sn79": [7.45, 8.41, 10.55], "Sn80": [4.7, 6.2, 0.04], "Sn81": [5.17, 8.38, 2.98], "Sn82": [8.53, 7.08, 2.59], "Sn83": [4.56, 5.96, 5.49], "Zn84": [5.11, 9.93, 5.66], "Zn85": [2.45, 8.61, 0.64], "Zn86": [6.69, 4.13, 3.25], "Zn87": [0.41, 2.14, 5.58], "Zn88": [4.82, 8.05, 8.12], "Zn89": [9.0, 1.83, 4.1], "Zn90": [2.35, 6.45, 8.49], "Zn91": [0.93, 7.38, 3.45], "Zn92": [10.67, 10.22, 9.44], "Zn93": [3.22, 3.55, 7.62], "Zn94": [0.45, 1.55, 1.29], "Zn95": [11.11, 7.16, 0.51], "Zn96": [2.97, 1.35, 5.91], "Zn97": [5.0, 3.22, 0.96], "Zn98": [6.78, 5.19, 7.82], "Zn99": [5.9, 2.32, 8.89], "Zn100": [7.08, 7.7, 5.61], "Zn101": [2.95, 5.79, 2.3], "Zn102": [2.87, 3.06, 3.32], "Zn103": [9.0, 4.88, 5.54], "Zn104": [2.08, 3.57, 0.09], "H105": [6.51, 0.92, 1.59]}}, "gap_in_hse06_ev": 2.4, "gap_in_r2scan_ev": 1.2, "levels": [{"charges": "+1/0", "above_valence_edge_in_hse06_ev": 3.03, "below_conduction_edge_in_hse06_ev": -0.63, "above_valence_edge_in_r2scan_ev": 2.04, "notes_on_hse06": ["Here it lies above the conduction edge, so charge 0 is at best metastable.", "Here the spin changes on the atoms beside the H, and hardly on the H itself."]}, {"charges": "0/−1", "above_valence_edge_in_hse06_ev": 2.27, "below_conduction_edge_in_hse06_ev": 0.13, "above_valence_edge_in_r2scan_ev": 1.46, "notes_on_hse06": ["Here neither charge is the lowest anywhere in the gap.", "Here the spin changes on the atoms beside the H, and hardly on the H itself."]}, {"charges": "+1/−1", "above_valence_edge_in_hse06_ev": 2.65, "below_conduction_edge_in_hse06_ev": -0.25, "above_valence_edge_in_r2scan_ev": 1.75, "notes_on_hse06": ["Here it lies above the conduction edge, so charge −1 is at best metastable."]}], "vertical_levels": [{"from_charge": "0", "to_charge": "+1", "above_valence_edge_in_hse06_ev": 1.87, "below_conduction_edge_in_hse06_ev": 0.53}], "u_by_charge_in_hse06_ev": {"0": -0.76}, "states_in_hse06": [{"charge": "+1", "unpaired_electrons": 0, "lowest_of_the_charges_tried_at_fermi_levels": "throughout the gap", "formation_energy_in_hse06_ev": 1.3, "formation_energy_in_r2scan_ev": 2.41, "correction_included_in_hse06_ev": 0.05, "bonds_of_the_added_H": "Sn at 1.82 Å", "unpaired_electrons_tried_in_either_method": [0], "starts": {"HSE06": 1, "r²SCAN": 8}, "largest_force_ev_per_angstrom": 0.016, "relaxed_positions_of_atoms_that_moved_over_0.15_angstrom": {"O21": [7.21, 3.57, 1.25], "O30": [9.7, 2.6, 2.19], "Sn72": [8.63, 2.23, 0.51], "Zn94": [0.77, 1.6, 1.54], "H105": [6.42, 0.83, 1.78]}}, {"charge": "0", "unpaired_electrons": 1, "carriers": "on or beside the defect", "formation_energy_in_hse06_ev": 4.33, "formation_energy_in_r2scan_ev": 4.45, "bonds_of_the_added_H": "Sn at 1.78 Å", "atoms_with_most_spin": [{"atom": "Sn77", "spin": 0.21, "from_the_added_atom_angstrom": 2.4, "bonds": "O at 2.03, O at 2.06, O at 2.07, O at 2.14, O at 2.14 Å"}, {"atom": "H105", "spin": 0.13}], "unpaired_electrons_tried_in_either_method": [1], "starts": {"HSE06": 1, "r²SCAN": 10}, "largest_force_ev_per_angstrom": 0.032, "relaxed_positions_of_atoms_that_moved_over_0.15_angstrom": {"O7": [4.97, 1.72, 10.4], "O52": [9.64, 0.53, 0.48], "Sn72": [8.32, 2.05, 0.66], "H105": [7.05, 1.1, 1.47]}}, {"charge": "−1", "unpaired_electrons": 0, "carriers": "on or beside the defect", "formation_energy_in_hse06_ev": 6.6, "formation_energy_in_r2scan_ev": 5.91, "correction_included_in_hse06_ev": 0.12, "bonds_of_the_added_H": "Sn at 1.79, Sn at 2.07 Å", "other_minima": [{"uncorrected_energy_over_this_in_hse06_ev": 0.09, "unpaired_electrons": 0, "carriers": "some trapped elsewhere in the film"}, {"uncorrected_energy_over_this_in_hse06_ev": 0.86, "unpaired_electrons": 2, "carriers": "some away from the defect"}], "unpaired_electrons_tried_in_either_method": [0, 2], "starts": {"HSE06": 3, "r²SCAN": 20}, "largest_force_ev_per_angstrom": 0.012, "relaxed_positions_of_atoms_that_moved_over_0.15_angstrom": {"O7": [5.0, 1.72, 10.42], "O8": [7.93, 2.75, 9.44], "O21": [6.9, 3.83, 1.35], "O52": [9.77, 0.45, 0.5], "O53": [4.66, 2.91, 2.9], "Sn72": [8.1, 1.72, 0.73], "H105": [6.18, 0.71, 1.83]}}]}